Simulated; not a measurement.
{"formula": "Sr2Si2Se5", "space_group": "P2_1/c", "property": "point defect", "of": {"defect": "Se vacancy", "site": ["Se", "4e", 0.0937, 0.0845, 0.9386]}, "method": {"name": "DD-RSH-CAM supercell at one k-point, with the atoms held where r²SCAN+rVV10 left them after a search in PBEsol, and corrected for its size", "program": "VASP 6.6.1, with our DFT code for the band gap and the permittivities, and pydefect 0.10.1 for the correction", "known_error": "Seven anion vacancies' levels were 0.2 eV from measured ones on average."}, "notes": ["Only the nearest neighbours are listed, so longer bonds may be left out.", "The remaining notes are on the crystal's structure and ground state.", "The gap in r²SCAN+rVV10 is typically 20 to 30% too narrow, by our tests."], "caution": "Some of these results are doubtful; see the notes after them.", "values": {"host_band_gap_eV": 3.26, "stable_charges": [2, 0, -2], "further_charges_may_be_stable": true, "transition_levels": [{"charges": "+2/0", "above_valence_band_eV": 1.03, "below_conduction_band_eV": 2.23}, {"charges": "0/-2", "above_valence_band_eV": 2.71, "below_conduction_band_eV": 0.55}]}, "structure": {"cell": {"a": 8.367, "b": 12.18, "c": 12.033, "beta": 130.97}, "sites": [["Sr", "4e", 0.0165, 0.1614, 0.4681], ["Sr", "4e", 0.4546, 0.6987, 0.521], ["Si", "4e", 0.161, 0.0507, 0.1583], ["Si", "4e", 0.49, 0.0174, 0.6911], ["Se", "4e", 0.0735, 0.2001, 0.2193], ["Se", "4e", 0.0937, 0.0845, 0.9386], ["Se", "4e", 0.2602, 0.5557, 0.9646], ["Se", "4e", 0.3311, 0.5086, 0.2872], ["Se", "4e", 0.4732, 0.7055, 0.7935]], "relaxed_in": "r²SCAN+rVV10", "starting_structure": "a guess, made by putting other elements into another crystal's structure, and relaxing or resizing it with learned potentials"}, "ground_state": {"method": "r²SCAN+rVV10", "program": "our DFT code", "energy_above_hull_meV_per_atom": 0, "magnetic_order": "none"}, "notes_on_the_results": {"notes": ["Charges from +2 to −2 were calculated, in a supercell of 72 atoms whose images lie 12.0 Å apart. There, at one mean-value k-point, away from Γ, VASP relaxed 18 defect structures with PBEsol, and then, with r²SCAN+rVV10, the best at each charge that the defect held. A relaxation stops, often at its first step in the second functional, once it is predicted to gain under 4 meV more in the first or 8 meV in the second, and that gain is counted. One that runs out of steps may have up to 50 meV left. The size correction (after Kumagai and Oba) uses a static permittivity of 10.3 to 12.6 by axis. Of three sites it is on the one that is lowest at a charge of 0, by 0.33 and 0.34 eV in PBEsol. Its other charges were started only there, and on another site its levels may differ. Of the five sites that Se has, only three were calculated.", "VASP then ran DD-RSH-CAM on five of the defect's structures and on the perfect cell, with the atoms held. Those are the states that were stable in r²SCAN or might become so, and the hybrid hasn't tested any other charge. The valence-band top is the perfect cell's highest level, moved by r²SCAN's step from its k-point to the true top, and the gap of 3.3 eV is DD-RSH-CAM's by our DFT code. DD-RSH-CAM's share of exact exchange falls from 100% at short range to 16% at long range, which is the inverse of the crystal's electronic permittivity, and is half way between at 0.4 Å.", "As the Fermi level rises through the gap, the defect's charge seems to go from +2 to 0, then −2. (+2/0) lies 1.03 eV above the valence-band top and 2.23 eV below the conduction-band bottom. It takes more than one electron at once (negative U), and there the charge +1 lies 0.24 eV higher. (0/−2) lies 2.71 eV above the valence-band top and 0.55 eV below the conduction-band bottom. It takes more than one electron at once, but there the charge −1 lies 0.05 eV higher, so near that a negative U isn't shown.", "Counting from the valence-band top, the study from r²SCAN+rVV10's energies, in HSE06's gap of 2.8 eV, has (+2/0) at 0.67 eV; (0/−1) at 2.32 eV; (−1/−2) at 2.38 eV. That puts (+2/0) 2.18 eV, (0/−1) 0.53 eV and (−1/−2) 0.47 eV below HSE06's conduction-band bottom.", "At a charge of 0, its 2 nearest Si (at first 2.31 to 2.35 Å away) move about 0.15 Å inwards, and two Si have formed a bond of 2.40 Å. At a charge of −2, its 2 nearest Si (at first 2.31 to 2.35 Å away) move about 0.45 Å inwards. At a charge of +2, one Si atom nearby moves 1.2 Å away from the site, and then has 3 Se at 2.20 to 2.58 Å and 1 Si at 2.34 Å, while one other Si atom moves 1.0 Å away from the site, and 4 atoms have between them formed 2 Se–Si bonds of 2.38 to 2.58 Å.", "At a charge of +1, DD-RSH-CAM leaves a force of 1.4 eV/Å, net of any in the perfect cell, on an atom of a localised state that misses being stable by 0.24 eV, so that state might gain up to some tenths of an eV by relaxing.", "The study in r²SCAN has these doubts, which the hybrid hasn't tested. A separate search, for the crystal's doping limits, found this defect lower, with a formation energy at the valence-band top of −1.42 eV at a charge of +4 and −1.09 eV at +2, though perhaps on another site. So a stable charge or a level may be missing or wrong here."]}, "run_times": {"this_property": ["Our DFT code, r²SCAN DFPT permittivity and Born charges with their ground state (36 atoms, 24 k-points, further k-points of its own for the field's response): 3.1 min on 16 vCPUs (Intel Xeon).", "Our DFT code, RPA@r²SCAN dielectric matrix at one q-point with its ground state (36 atoms, 1 k-point, 3,862 empty bands, 100 eV screening cutoff): 6.3 min on 16 vCPUs (Intel Xeon).", "Our DFT code, DD-RSH-CAM single point (36 atoms, 8 k-points): 5.1 min on 32 vCPUs (Intel Xeon).", "Our DFT code, DD-RSH-CAM's screened stand-in single point with band energies (36 atoms, 8 k-points, bands at 6 k-points): 10 min on 32 vCPUs (Intel Xeon).", "Our DFT code, r²SCAN single point (36 atoms, 12 k-points): 27 s on 4 vCPUs (AMD EPYC).", "Our DFT code, r²SCAN single point (36 atoms, 54 k-points): 24 s on 16 vCPUs (AMD EPYC).", "Our DFT code, r²SCAN single point with band energies, 4 runs (36 atoms): from 17 s (12 k-points, bands at 15 k-points) to 50 s (12 k-points, bands at 55 k-points) on 16 vCPUs, summing to 2.3 min.", "Our DFT code, HSE06 single point with band energies (36 atoms, 8 k-points, bands at 6 k-points): 12 min on 32 vCPUs (Intel Xeon).", "Our DFT code, r²SCAN DFPT Γ-point phonons, permittivity and Born charges with their ground state (36 atoms, 24 k-points, further k-points of its own for the field's response): 7.5 min on 16 vCPUs (Intel Xeon).", "pydefect, finite-size charge corrections, 20 runs: 2 to 4 s each on 4 vCPUs, summing to 48 s.", "Its runs, timed or not, include those on the perfect crystal, and the semilocal search for the defect's structures."]}}